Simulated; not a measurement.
{"formula": "Y3Mg2Zn2", "space_group": "C2/m", "property": "plasma frequency and Fermi velocity", "method": {"name": "r²SCAN", "program": "The DFT code and BoltzTraP2 26.3.1", "known_error": "In our tests on 28 metals, its plasma frequencies missed the measured ones by 13% in the median and were mostly too high, most of all in the magnets Fe and FeSn, at 1.7 and 2.6 times the measured."}, "notes": ["BoltzTraP2 interpolated the bands from 2620 irreducible k-points. The sums over the Fermi surface are at 300 K, without spin–orbit coupling. The plasma frequency is Drude's, unscreened. All electrons are taken to have one mean free path λ, which isn't calculated. Correlations that make electrons heavier are left out."], "values": {"plasma_frequency_eV": 3.03, "rms_fermi_velocity_1e5_m_per_s": 3.23, "resistivity_times_mean_free_path_1e-16_ohm_m2": 18.4, "lowest_plasma_frequency_eV": 2.73, "highest_plasma_frequency_eV": 3.53, "resistivity_times_mean_free_path_along_best_axis_1e-16_ohm_m2": 14.3, "resistivity_times_mean_free_path_along_worst_axis_1e-16_ohm_m2": 21.7}, "structure": {"cell": {"a": 10.498, "b": 4.954, "c": 6.49, "beta": 95.1}, "sites": [["Y", "2a", 0, 0, 0], ["Y", "4i", 0.3715, 0, 0.3144], ["Mg", "4i", 0.3146, 0, 0.7994], ["Zn", "4i", 0.1069, 0, 0.4361]], "relaxed_in": "r²SCAN", "starting_structure": "a calculated one from the Alexandria database"}, "ground_state": {"method": "r²SCAN", "program": "dft", "energy_above_hull_meV_per_atom": 58, "magnetic_order": "none"}, "notes_on_the_results": {"notes": ["The plasma frequency is 3.53 eV at 11° from the normal to the bc plane, 2.76 at 11° from c and 2.73 along b, with a root mean square of 3.03. On their own k-mesh, these sums have 0.81 states per eV and atom at the Fermi level.", "The resistivity times λ is 14.3 × 10⁻¹⁶ Ω m² at 13° from the normal to the bc plane, 21.0 along b and 21.7 at 13° from c, with a harmonic mean of 18.4."]}, "run_times": {"this_property": ["r²SCAN single point with band energies, 7 runs (7 atoms, 288 k-points): from 9 s (bands at 320 k-points) to 30 s (bands at 2,620 k-points) on 16 vCPUs (AMD EPYC), summing to 1.7 min.", "BoltzTraP2, band interpolation and Boltzmann transport, 4 runs (7 atoms): from 3 s (4 bands, 138 irreducible k-points) to 33 s (5 bands, 2,620 irreducible k-points) on 4 vCPUs (Intel Xeon), summing to 47 s.", "Together these used 31 vCPU-minutes."]}}